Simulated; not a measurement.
{"formula": "C4H16Cl6N2Sn", "space_group": "Pnnm", "property": "Mössbauer parameters", "of": {"nucleus": "119Sn"}, "method": {"name": "r²SCAN+rVV10", "program": "dft", "known_error": "In our tests its isomer shifts missed 27 measured ones by 0.12 mm/s on average, and its splittings were typically a quarter off, and too large for tin(II)."}, "notes": ["The parameters are for atoms at rest. Velocities are for the γ ray of 23.87 keV. The splitting has the sign of eQVzz, for the excited level's tabulated quadrupole moment Q of −132 mb (Stone, IAEA, INDC(NDS)-0833, 2021).", "The isomer shift is against CaSnO₃ or SnO₂, from the density at the nucleus by a straight line that is fitted to the measured shifts of 27 sites. How well it ranks similar crystals hasn't been tested.", "Spin–orbit coupling is left out, which can move the gradients at and beside Sn. In our tests it moved some heavy elements' by next to nothing, and Bi's in Bi₂Se₃ by over half.", "The remaining notes are on the crystal's structure and ground state.", "In a crystal of molecules, the gap in r²SCAN+rVV10 was typically 35 to 45% narrower than by G₀W₀ in our tests."], "structure": {"cell": {"a": 7.215, "b": 14.183, "c": 7.103}, "sites": [["N", "4g", 0.3192, 0.3658, 0], ["H", "4g", 0.0551, 0.4281, 0], ["H", "4g", 0.4374, 0.7148, 0], ["H", "8h", 0.0726, 0.3195, 0.1255], ["H", "8h", 0.1396, 0.9045, 0.3852], ["H", "8h", 0.1285, 0.7345, 0.3751], ["Sn", "2a", 0, 0, 0], ["C", "4g", 0.1144, 0.3578, 0], ["C", "4g", 0.4141, 0.2731, 0], ["Cl", "4g", 0.1791, 0.8534, 0], ["Cl", "8h", 0.2013, 0.0637, 0.2467]], "relaxed_in": "r²SCAN+rVV10", "starting_structure": "a calculated one from the Materials Project"}, "values": {"sites": {"Sn": {"isomer_shift_mm_per_s": 0.65, "quadrupole_splitting_mm_per_s": -0.04, "Vzz_1e21_V_per_m2": 0.45, "asymmetry": 0.36, "Vzz_axis": "at 46° to its shortest bond (to Cl)"}}}, "ground_state": {"method": "r²SCAN+rVV10", "program": "dft", "energy_above_hull_meV_per_atom": 66, "magnetic_order": "none"}, "notes_on_the_results": {"notes": ["By Löwdin's projections, Sn's valence shell holds 1.05 s and 1.78 p electrons, of which the p orbital along the axis of Vzz holds 0.58 electrons, and the two across it 0.60 each on average. These counts move charge from anions to cations, so they compare only between sites with like neighbours, and to about 0.03 electron. In our tests an imbalance of under 0.2 electron followed the gradient poorly. In a few test crystals an s electron was worth about +3.6 mm/s of shift, and a p electron −0.4."]}, "run_times": {"this_property": ["r²SCAN+rVV10 single point with electric field gradients (58 atoms, 64 k-points): 26 s on 16 vCPUs (Intel Xeon).", "r²SCAN+rVV10 single point (58 atoms, 64 k-points): 14 s on 16 vCPUs (AMD EPYC).", "Together these used 11 vCPU-minutes."]}}